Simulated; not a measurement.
{"formula": "Ti4CrC5", "space_group": "R-3m", "property": "electric field gradients and quadrupole couplings", "method": {"name": "r²SCAN", "program": "dft", "known_error": "In our tests on 74 crystals, none a known magnet or with a U, 83 quadrupole couplings lay typically 10% from the measured ones, but small ones can be far off, and in four salts with nearly degenerate d orbitals Fe's Mössbauer splittings were mostly 1.6 to 3 times too large."}, "notes": ["The gradients are for atoms at rest. Vzz is the tensor's principal value of largest size. A coupling is the size of eQVzz/h, for the isotope's tabulated quadrupole moment Q (Stone, IAEA, INDC(NDS)-0833, 2021). A site's number counts its element's sites in the structure's order.", "The gradients are those of the magnetic state, whose order, uneven filling of the orbitals or slight distortion can give a site a gradient or an asymmetry that the structure's symmetry forbids. Where it makes a site's atoms differ, the largest is given. An NQR line leaves out the hyperfine field of that order, which would split it.", "The remaining notes are on the crystal's structure and ground state.", "r²SCAN puts the magnetic metals Cr, Fe and Co too low in energy beside many of their compounds, so one that has been made can seem unstable, most of all where that element is among its competing phases.", "r²SCAN can give a metal moments that are too large, or that the real one lacks, and can choose the wrong order."], "caution": "Some of these results are doubtful; see the notes after them.", "values": {"sites": {"Ti1": {"Vzz_1e21_V_per_m2": -0.03}, "Ti2": {"Vzz_1e21_V_per_m2": 0.74, "asymmetry": 0.0, "Vzz_axis": "along c", "isotope": "49Ti", "quadrupole_coupling_size_MHz": 4.45, "highest_NQR_line_MHz": 0.953}, "Cr": {"Vzz_1e21_V_per_m2": -0.97, "asymmetry": 0.0, "isotope": "53Cr", "quadrupole_coupling_size_MHz": 3.53, "highest_NQR_line_MHz": 1.77}, "C1": {"Vzz_1e21_V_per_m2": 0.0}, "C2": {"Vzz_1e21_V_per_m2": 0.0}, "C3": {"Vzz_1e21_V_per_m2": -0.07, "asymmetry": 0.0}}}, "structure": {"cell": {"a": 3.04, "c": 36.906}, "sites": [["Ti", "6c", 0, 0, 0.2005], ["Ti", "6c", 0, 0, 0.3983], ["Cr", "3a", 0, 0, 0], ["C", "3b", 0, 0, 0.5], ["C", "6c", 0, 0, 0.0985], ["C", "6c", 0, 0, 0.3027]], "relaxed_in": "r²SCAN", "starting_structure": "a calculated one from the Materials Project"}, "ground_state": {"method": "r²SCAN", "program": "dft", "energy_above_hull_meV_per_atom": 30, "magnetic_order": "antiferromagnetic", "kind_of_order_is_decided_in_this_method": false}, "notes_on_the_results": {"notes": ["At Ti1, a coarser mesh of k-points changes the gradient by 33%.", "At C1 and C2, Vzz is under 0.005 in size, and is counted as zero.", "At Cr and C3, a coarser mesh of k-points may change the gradient by up to a quarter, or by 0.04 × 10²¹ V/m² where it is small.", "At Ti1 the asymmetry comes out as 0.00, with Vzz along c, and 49Ti's coupling and highest NQR line as 0.154 and 0.033 MHz. Only Vzz is given as a value, and it shows only that the gradient is near zero, since in a metal so small a one may be mostly the k-mesh's noise.", "The remaining notes are on the crystal's structure and ground state.", "The magnetic order is undecided, since the lowest states are too close to rank with confidence."]}, "run_times": {"this_property": ["r²SCAN single point with electric field gradients, 2 runs (20 atoms, spin-polarised): 23 s (512 k-points) and 62 s (968 k-points) on 16 vCPUs (AMD EPYC)."]}}